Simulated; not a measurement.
{"material": "amorphous LaAlO₃", "defect": "Ge in place of Al", "method": "These results are calculated by density functional theory, in the hybrid HSE06 unless a key names another functional. The film is modelled by 6 periodic cells, with no surface, which were chosen from 8 for a low energy and a wide gap. First the learned potential PET-MAD-S 1.6 quenched them from the melt at about 60 K/ps, with springs to keep hot anions from pairing. r²SCAN then aged each by keeping whichever of over 100 local disturbances lowered it, and r²SCAN+rVV10 relaxed it to zero stress. Plain r²SCAN then relaxed its atoms once more. Each site is a random Al atom of a cell. The film only relaxes about the defect, and isn't melted or annealed with it, so an impurity that was there during growth may be bonded otherwise. Our plane-wave PAW DFT code relaxed each charge at fixed volume and spin, first in r²SCAN (500 eV) from distorted starts and from the neighbouring charges' structures, and then in HSE06 (450 eV) from the best of those, at the k-point (¼, ¼, ¼), with Γ too for the band edges. Spin–orbit coupling and zero-point motion are left out. Charged cells have Kumagai and Oba's correction, and vertical levels that of Gake et al., both in our own code, with the film's dielectric constants from perturbation theory in r²SCAN, at Γ in one to three of its cells.", "known_error": "In our tests, mostly on vacancies, H and main-group guests in oxides and nitrides, a site's thermodynamic level in HSE06 moved by 0.05 eV in VASP at the same structures (root mean square), by 0.2 in a cell four times as large, and by 0.2 with 60% more starts, which moved a mean of six sites by 0.1. Most hardly moved, and a few by 1 eV or more. Those starts moved HSE06's vertical levels by 0.4 eV, and formation energies in both HSE06 and r²SCAN by 0.2, apart from two sites in Si₃N₄. Where we compared them, HSE06's gaps of such cells lay from about 1.5 eV under measured ones (SiO₂ and AlN) to about 1 over (Nb₂O₅), so whether a level near an edge is in a real film's gap isn't settled.", "check_against_measurements": "In HSE06, eleven vertical levels in amorphous oxides were 0.9 eV from measured absorption, photoemission and detrapping energies (root mean square), which misses our bar of 0.6, though an absorption also has the attraction that these leave out. The error in a change was 1.2 eV, against 2.1 for predicting none. HSE06's thermodynamic levels in two silicate glasses failed against redox potentials in melts: under 80% of pairs were in order, and changes were worse than predicting none. A melt compensates each charge and these cells don't, and the errors follow the defect's charge, by about 1 eV for each unit.", "definitions": "A level is the Fermi level at which two relaxed charges are equal in energy, whatever barrier lies between them. A vertical level keeps the atoms of its first charge, and has no attraction between electron and hole. Each method's edges are its own highest filled and lowest empty levels of the same cell with nothing added. They can be tail states, and they and the film's own traps can lie on the miscoordinated atoms that a fast quench leaves. U is the level at which a charge gains an electron less that at which it loses one. It is given only at sites where every carrier is on or beside the defect, and the spin on the Ge changes in both steps with no bond between anions made or broken, so its mean needn't be the difference of the mean levels. A carrier counts as spread if under about half of it lies in a sphere of 15 atoms' volume. So small a cell can't hold a shallow, hydrogen-like state. A state with no unpaired electron is spin-restricted. Each method has its own state of each charge, which is the lowest that it found, except that one with a spread carrier has to be 0.7 eV lower to count, and one with a carrier trapped elsewhere 0.5 eV. Charges that weren't tried can be lower, as the film itself can trap further carriers. A bond is any contact within 0.45 Å of the covalent radii's sum that no third atom bridges at over 80°. Formation energies have the Fermi level at the method's own valence edge, and exchange atoms with Ge and fcc Al. They leave out what the glass itself gained, where undoing the defect shows a gain. If the Ge held all the change, its formal valence would be the charge plus 3. An atom's spin or share is that in its Voronoi cell.", "charges_tried": ["+1", "0", "−1"], "site": "2 of 6", "place_angstrom": [8.91, 5.59, 6.35], "bonds_of_the_Al_that_was_there_in_r2scan": "O at 1.72, O at 1.73, O at 1.73, O at 1.78 Å", "the_host_cells_atoms_by_number_of_bonds_in_r2scan": {"Al": {"4": 21}, "La": {"6": 4, "7": 9, "8": 5, "9": 3}, "O": {"3": 17, "4": 43, "5": 3}}, "structure_before_relaxing_made_from_the_r2scan_host": {"lattice_angstrom": [[11.411, -0.065, 0.473], [-0.072, 11.292, -0.058], [0.481, -0.054, 11.593]], "positions_angstrom": {"Al1": [11.92, 5.52, 1.99], "Al2": [7.65, 8.76, 8.84], "Al3": [3.62, 9.73, 10.02], "Al4": [2.26, 4.85, 5.57], "Al5": [9.8, 1.09, 1.59], "Al6": [4.79, 3.87, 7.69], "Al7": [2.15, 7.43, 3.64], "Al8": [1.24, 0.4, 2.74], "Al9": [10.94, 6.61, 10.83], "Al10": [7.54, 11.59, 9.66], "Al11": [1.24, 2.41, 1.08], "Al12": [5.51, 10.56, 7.52], "Al13": [5.72, 2.47, 2.83], "Al14": [5.04, 7.95, 3.65], "Al15": [11.21, 4.38, 7.81], "Al16": [11.03, 9.11, 3.89], "Al17": [5.98, 10.92, 4.45], "Al18": [9.51, 6.64, 3.52], "Al19": [9.07, 0.08, 4.43], "Al20": [2.03, 7.95, 8.75], "La21": [8.03, 2.12, 7.08], "La22": [11.22, 7.58, 7.05], "La23": [10.89, 3.4, 4.6], "La24": [10.33, 2.48, 10.2], "La25": [11.61, 0.79, 6.89], "La26": [2.59, 9.81, 5.88], "La27": [4.68, 11.22, 0.88], "La28": [6.4, 4.93, 4.74], "La29": [2.49, 4.85, 9.91], "La30": [4.94, 7.1, 7.62], "La31": [2.52, 1.21, 9.29], "La32": [8.25, 9.52, 1.08], "La33": [7.91, 5.55, 9.33], "La34": [8.18, 4.66, 1.39], "La35": [7.71, 8.44, 5.52], "La36": [4.89, 7.22, 0.02], "La37": [5.85, 3.12, 10.69], "La38": [0.9, 8.65, 0.45], "La39": [3.65, 1.87, 5.25], "La40": [10.57, 10.08, 9.61], "La41": [3.56, 4.71, 2.23], "O42": [9.11, 0.75, 8.87], "O43": [8.82, 0.12, 2.7], "O44": [9.65, 6.81, 5.29], "O45": [10.56, 2.89, 7.22], "O46": [4.68, 3.48, 3.88], "O47": [9.83, 9.89, 4.88], "O48": [9.22, 5.48, -0.69], "O49": [0.68, 5.33, 6.11], "O50": [7.92, 3.22, 9.22], "O51": [4.08, 0.08, 10.56], "O52": [10.43, 5.29, 2.9], "O53": [11.34, 1.49, 2.53], "O54": [7.36, 6.26, 6.75], "O55": [5.52, 7.23, 5.2], "O56": [8.68, 4.12, 5.49], "O57": [3.75, 9.01, 11.64], "O58": [9.81, 11.26, 0.18], "O59": [1.78, 3.25, 4.93], "O60": [10.53, 8.25, 11.41], "O61": [6.6, 7.56, 9.55], "O62": [9.93, 1.41, 5.13], "O63": [9.84, 5.5, 7.81], "O64": [6.07, 9.25, 0.84], "O65": [1.69, 0.32, 4.42], "O66": [11.75, 6.11, 0.35], "O67": [5.41, 0.83, 3.42], "O68": [0.8, 8.3, 4.4], "O69": [10.1, 8.11, 2.78], "O70": [1.58, 6.9, 2.04], "O71": [3.97, 3.02, 9.0], "O72": [4.21, 9.69, 8.34], "O73": [3.37, 7.13, 9.54], "O74": [4.88, 10.88, 5.86], "O75": [2.4, 1.2, 1.7], "O76": [0.5, 7.11, 8.93], "O77": [2.4, 7.83, 7.04], "O78": [4.92, 2.62, 1.3], "O79": [9.18, 8.35, 8.1], "O80": [8.06, 9.93, 10.06], "O81": [2.54, 0.83, 6.97], "O82": [7.84, 6.34, 3.25], "O83": [6.92, 0.94, 11.19], "O84": [3.41, 8.65, 3.8], "O85": [6.45, 0.52, 8.38], "O86": [5.79, 3.03, 6.52], "O87": [11.96, 4.01, 9.31], "O88": [1.6, 2.62, 10.98], "O89": [6.64, 9.19, 7.42], "O90": [9.86, 2.6, 12.53], "O91": [7.56, -0.02, 5.32], "O92": [5.54, 5.1, 8.67], "O93": [6.94, 5.09, 11.51], "O94": [2.67, 5.9, 4.26], "O95": [6.22, 9.33, 3.75], "O96": [4.9, 6.7, 2.41], "O97": [0.39, 9.89, 7.0], "O98": [1.85, 9.47, 9.71], "O99": [3.58, 5.05, -0.03], "O100": [11.72, 0.84, 9.28], "O101": [1.25, 4.02, 1.84], "O102": [11.96, 10.05, 2.72], "O103": [3.56, 4.73, 6.75], "O104": [7.18, 3.36, 3.02], "Ge105": [8.91, 5.59, 6.35]}}, "gap_in_hse06_ev": 5.29, "gap_in_r2scan_ev": 4.23, "levels": [{"charges": "+1/0", "above_valence_edge_in_hse06_ev": 4.14, "below_conduction_edge_in_hse06_ev": 1.15, "above_valence_edge_in_r2scan_ev": 3.34}, {"charges": "0/−1", "above_valence_edge_in_hse06_ev": 2.56, "below_conduction_edge_in_hse06_ev": 2.74, "above_valence_edge_in_r2scan_ev": 1.64}, {"charges": "+1/−1", "above_valence_edge_in_hse06_ev": 3.35, "below_conduction_edge_in_hse06_ev": 1.95, "above_valence_edge_in_r2scan_ev": 2.49}], "vertical_levels": [{"from_charge": "0", "to_charge": "+1", "above_valence_edge_in_hse06_ev": 1.79, "below_conduction_edge_in_hse06_ev": 3.51}, {"from_charge": "0", "to_charge": "−1", "above_valence_edge_in_hse06_ev": 4.95, "below_conduction_edge_in_hse06_ev": 0.34}, {"from_charge": "−1", "to_charge": "0", "above_valence_edge_in_hse06_ev": 0.65, "below_conduction_edge_in_hse06_ev": 4.64}], "u_by_charge_in_hse06_ev": {"0": -1.58}, "states_in_hse06": [{"charge": "+1", "unpaired_electrons": 0, "lowest_of_the_charges_tried_at_fermi_levels": "below 3.35 eV", "formation_energy_in_r2scan_ev": 2.07, "correction_included_in_hse06_ev": 0.18, "bonds_of_the_added_Ge": "O at 1.72, O at 1.72, O at 1.74, O at 1.79 Å", "unpaired_electrons_tried_in_either_method": [0], "starts": {"HSE06": 1, "r²SCAN": 9}, "largest_force_ev_per_angstrom": 0.028, "relaxed_positions_of_atoms_that_moved_over_0.15_angstrom": {"O48": [9.15, 5.65, -0.61]}}, {"charge": "0", "unpaired_electrons": 1, "carriers": "on or beside the defect", "formation_energy_in_r2scan_ev": 5.41, "bonds_of_the_added_Ge": "O at 1.79, O at 1.81, O at 1.82, O at 1.96 Å", "atoms_with_most_spin": [{"atom": "Ge105", "spin": 0.37}, {"atom": "O56", "spin": 0.17, "from_the_added_atom_angstrom": 1.8, "bonds": "Ge at 1.81, La at 2.42, La at 2.42, La at 2.78 Å"}, {"atom": "O44", "spin": 0.14, "from_the_added_atom_angstrom": 2.0, "bonds": "Al at 1.77, Ge at 1.96, La at 2.45, La at 2.45 Å"}, {"atom": "La23", "spin": 0.12, "from_the_added_atom_angstrom": 3.1, "bonds": "O at 2.27, O at 2.42, O at 2.54, O at 2.60, O at 2.78, O at 2.84, O at 2.96 Å"}], "unpaired_electrons_tried_in_either_method": [1], "starts": {"HSE06": 1, "r²SCAN": 14}, "largest_force_ev_per_angstrom": 0.012, "relaxed_positions_of_atoms_that_moved_over_0.15_angstrom": {"O44": [9.73, 6.99, 5.23], "O49": [0.83, 5.41, 6.3], "O54": [7.58, 6.17, 6.59], "O56": [8.37, 3.85, 5.54], "O86": [5.67, 2.88, 6.54], "O92": [5.66, 5.08, 8.55], "O103": [3.68, 4.82, 6.69], "Ge105": [9.12, 5.38, 6.16]}}, {"charge": "−1", "unpaired_electrons": 0, "carriers": "on or beside the defect", "lowest_of_the_charges_tried_at_fermi_levels": "above 3.35 eV", "formation_energy_in_r2scan_ev": 7.05, "correction_included_in_hse06_ev": 0.0, "bonds_of_the_added_Ge": "O at 1.79, O at 1.83, O at 1.86, La at 3.10 Å", "unpaired_electrons_tried_in_either_method": [0, 2], "starts": {"HSE06": 1, "r²SCAN": 31}, "largest_force_ev_per_angstrom": 0.021, "relaxed_positions_of_atoms_that_moved_over_0.15_angstrom": {"Al4": [2.4, 5.0, 5.54], "Al7": [2.21, 7.56, 3.58], "Al16": [10.89, 8.99, 4.01], "Al19": [9.03, 0.27, 4.37], "La21": [7.79, 1.96, 7.17], "La23": [11.09, 3.45, 4.49], "La25": [11.45, 0.7, 6.8], "La28": [6.44, 5.3, 4.43], "La32": [8.26, 9.37, 1.21], "La34": [8.35, 4.62, 1.34], "La35": [7.8, 8.57, 5.6], "La38": [0.66, 8.72, 0.51], "O44": [9.84, 7.66, 5.0], "O45": [10.71, 2.93, 7.05], "O46": [4.81, 3.61, 3.93], "O47": [9.95, 10.23, 4.85], "O48": [9.35, 5.3, -0.79], "O51": [3.86, 0.1, 10.62], "O52": [10.46, 5.31, 2.67], "O54": [7.54, 6.32, 6.49], "O55": [5.53, 7.39, 5.22], "O56": [9.47, 5.09, 4.91], "O58": [9.94, 10.97, 0.3], "O59": [2.01, 3.47, 4.71], "O60": [10.4, 8.12, 11.33], "O62": [9.76, 1.68, 5.04], "O65": [1.57, 0.48, 4.43], "O68": [0.92, 8.39, 4.43], "O69": [10.19, 8.08, 2.61], "O73": [3.36, 7.02, 9.44], "O82": [7.92, 6.45, 3.05], "O83": [6.77, 0.92, 11.21], "O84": [3.47, 8.79, 3.69], "O86": [5.58, 2.71, 6.65], "O87": [12.08, 3.94, 9.22], "O90": [9.83, 2.45, 12.35], "O92": [5.69, 5.06, 8.54], "O94": [2.81, 6.08, 4.27], "O96": [5.03, 6.68, 2.54], "Ge105": [8.65, 4.85, 6.48]}}]}